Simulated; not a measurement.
{"film": "amorphous Y₂Si₂O₇", "guest": "Na", "charge": "+1", "method": "Plane-wave PAW DFT in our DFT code, at Γ, in fixed periodic cells with one added atom of the guest. Many starts were proposed by a learned potential, and r²SCAN found every structure here, with a cutoff of 330 eV, coarse grids and a held total spin. Energies are single points at those structures, with a free spin and the program's search for lower electronic states, in r²SCAN, r²SCAN+rVV10 and PBEsol at 570 eV, and in HSE06 and DD-PBE0 at 510 eV. (The cutoffs are smooth, and the program's warnings quote their upper ends, 10% higher.) Another method may prefer another site, spin or path than r²SCAN's. DD-PBE0 is PBE0 with 1/ε∞ of exact exchange, here 0.32. A full shell with a wide gap was tested for a magnetic state only in r²SCAN. There is no spin–orbit coupling, and no thermal or zero-point term. A cell's highest filled and lowest empty Kohn–Sham levels are given where they lie at the guest, shifted for its images, which can put them outside the gap.", "cells": "The film is modelled by 5 periodic cells, with no surface, which were chosen from 8 for a low energy and a wide gap. They were quenched from the melt, with springs to keep hot anions from pairing: 5 by the learned potential NEP89, under 1 GPa, at a median of about 9 K/ps. The learned potential PET-MAD-S 1.6 then annealed each briefly and kept whichever of 210 or more local disturbances lowered it, and r²SCAN+rVV10 relaxed it to zero stress. This record uses 2 of them.", "check_against_measurements": "This film and charge haven't been checked. In the method's main check, which it missed, singly charged ions' barriers in SiO₂ and As₂Se₃ were about a quarter too low. Six looser comparisons were from 56% too low to 31% too high, and four disputed or doubtful measurements were missed by factors of 2 to 9.", "known_errors": "Cells' barriers scatter by a median 21% of their mean. A missed chain leaves a barrier too high, and a missed site too low. Searched twice as hard from another seed, 11 barriers under 2.8 eV moved by a mean of 7% (37% at worst). Higher ones are usually too high: 11 moved by a mean of 12% (39% at worst), mostly downwards. The RPA, at r²SCAN's structures, differed from 113 full shells' barriers by a mean of 4%, and VASP's r²SCAN from 14 barriers by 1%. In cells four times as large, 9 barriers at charge +1 moved by a mean of 1.4%, and 3 other saddles weren't found again. Real films have rarer and deeper traps, and other defects, than a few small cells do.", "film_alone": {"atoms_in_a_cell": {"O": 70, "Si": 20, "Y": 20}, "density_g_per_cm3": 4.04, "r²SCAN_permittivity_at_Γ_as_a_median_of_three_cells": {"static": 10.99, "optical": 3.09}, "gap_at_Γ_eV": {"r²SCAN": 4.9, "r²SCAN+rVV10": 4.79, "PBEsol": 4.26, "HSE06": 6.02, "DD-PBE0": 7.46}}, "definitions": "A cell's barrier is the highest top on the lowest chain of hops found that takes the guest from its lowest site to a site at least 10 Å away, and counts from the lowest site. The search, in r²SCAN, pulled the guest from the low sites in many directions, ran elastic bands between some of them, converged the saddles that mattered, and relaxed to both sides of each. The other methods were run only at the first site and r²SCAN's one or two highest tops, so they can miss their own highest. It's that atom's own barrier, with no field and no other defect. The charge is the whole cell's, and the barrier has no correction for its images. The film's strain energy is that of its atoms as they stand, with the guest taken away, over the untouched film. Its lasting change compares the last site with the first, each emptied and relaxed. Two of the film's atoms count as bonded up to 0.33 Å over their covalent radii's sum, unless both are Si, Ge, B or P and they share two or more N, O or C neighbours. A bond is listed as broken or made only if their distance also changes by over 0.5 Å, and a metal's contacts with metals, Si or Ge aren't listed.", "this_charge's_mean_energy_over_the_stablest_at_mid-gap_eV": {"r²SCAN": 0.0, "HSE06": 0.0}, "mean_barrier_eV": {"r²SCAN": 2.59, "r²SCAN+rVV10": 2.6, "PBEsol": 2.39, "HSE06": 2.53, "DD-PBE0": 2.53}, "methods_spread_percent_of_r²SCAN's": 8, "methods_agree_on_the_cells'_order": true, "rates": {"about": "log₁₀ of the rate a second of such a move, from each method's mean barrier, with an assumed prefactor of 10¹³ a second, no field, and the film and the charge unchanged. An error of 0.2 eV is 1.5 powers of ten at 400 °C.", "100 °C": {"r²SCAN": -22.0, "r²SCAN+rVV10": -22.1, "PBEsol": -19.3, "HSE06": -21.2, "DD-PBE0": -21.2, "r²SCAN's_slowest_and_fastest_cells": [-23.8, -20.1]}, "400 °C": {"r²SCAN": -6.4, "r²SCAN+rVV10": -6.5, "PBEsol": -4.9, "HSE06": -5.9, "DD-PBE0": -5.9, "r²SCAN's_slowest_and_fastest_cells": [-7.4, -5.4]}}, "by_cell": {"cell 1": {"search": "369 pulls and 25 bands met 69 sites and 21 converged saddles, in 11,862 force calls, of which the last 3,777 gained little or nothing.", "barrier_eV": {"r²SCAN": 2.45, "r²SCAN+rVV10": 2.46, "PBEsol": 2.27, "HSE06": 2.4, "DD-PBE0": 2.39, "RPA on r²SCAN's orbitals, at Γ only, with a screening cutoff of 400 eV": 2.47}, "r²SCAN": {"lowest_site": {"film's_bonds_changed": "none", "neighbours_Å": "O 2.21, O 2.45, O 2.52, O 2.62, O 2.77, O 2.84, Y 3.18", "guest's_Bader_charge_e": 0.9, "cell's_moment_μB": 0, "film's_strain_energy_eV": 0.58, "atoms_within_3.6_Å_of_the_guest_xyz": "O -1.91 1.11 -0.02; O 0.43 1.21 -2.09; O 2.32 0.73 0.66; O 0.32 2.35 1.13; O 0.99 -1.47 -2.13; O 0.51 -0.80 2.68; Y 2.62 -0.04 -1.79; Si 1.91 2.16 1.35; O -1.95 -0.41 -2.60; Si -0.09 -2.28 2.39; Si -2.62 1.61 1.31; Y -2.05 1.75 -2.09; O 0.67 -3.17 1.22; O -2.26 0.64 2.55; O -1.67 -2.26 2.07; Y -0.23 1.27 3.26"}, "highest_top": {"distance_from_the_lowest_site_Å": 6.7, "film's_bonds_changed_since_then": {"broken": {"Y–O": 2}, "made": {"Y–O": 2}}, "neighbours_Å": "O 2.09, O 2.21, O 2.23, O 2.34, O 2.72, O 2.78, Y 2.92", "guest's_Bader_charge_e": 0.86, "cell's_moment_μB": 0, "film's_strain_energy_eV": 1.61, "atoms_within_3.6_Å_of_the_guest_xyz": "O 0.07 -1.18 1.72; O 0.89 1.61 -1.23; O -1.41 0.47 -1.66; O 2.11 -1.00 0.04; Si 0.02 0.90 -2.36; Si 1.76 -1.02 1.66; O -1.71 -2.11 -0.06; O -1.03 2.53 0.49; Y -2.70 1.09 0.22; Si -0.74 -2.54 1.24; O 0.90 -0.47 -2.78; O 2.19 0.49 2.01; Y 2.81 1.34 -0.38; O -2.85 -0.10 2.05"}, "hops": [{"top_eV": 2.43, "neighbours_at_the_top_Å": "O 2.09, O 2.10, O 2.12, O 2.50, O 2.51, O 2.56", "next_site_eV": 1.46, "neighbours_there_Å": "O 2.18, O 2.26, O 2.29, O 2.29, O 2.33, O 2.40, Si 2.54, O 2.54", "guest_moves_Å": 5.3, "film's_largest_move_Å": 0.3}, {"top_eV": 2.45, "neighbours_at_the_top_Å": "O 2.09, O 2.21, O 2.23, O 2.34, O 2.72, O 2.78, Y 2.92", "next_site_eV": 1.27, "neighbours_there_Å": "O 2.13, O 2.26, O 2.31, O 2.55, O 2.86", "guest_moves_Å": 4.3, "film's_largest_move_Å": 0.4, "lesser_sites_passed": 1}, {"top_eV": 2.03, "neighbours_at_the_top_Å": "O 2.36, O 2.39, O 2.45, O 2.54, Si 2.65, O 2.70, O 2.86", "next_site_eV": 1.29, "neighbours_there_Å": "O 2.09, O 2.20, O 2.31, O 2.37, O 2.48, O 2.54", "guest_moves_Å": 4.6, "film's_largest_move_Å": 0.6}, {"top_eV": 1.57, "neighbours_at_the_top_Å": "O 2.09, O 2.22, O 2.26, O 2.40, O 2.41, O 2.87, O 2.90", "next_site_eV": 1.04, "neighbours_there_Å": "O 2.20, O 2.20, O 2.20, O 2.35, O 2.61, O 2.65", "guest_moves_Å": 1.2, "film's_largest_move_Å": 1.6}, {"top_eV": 1.44, "neighbours_at_the_top_Å": "O 2.13, O 2.18, O 2.26, O 2.36, O 2.60, Y 2.81, O 2.87", "next_site_eV": 0.94, "neighbours_there_Å": "O 2.28, O 2.29, O 2.33, O 2.37, O 2.57, O 2.58", "guest_moves_Å": 3.0, "film's_largest_move_Å": 0.3}, {"top_eV": 1.84, "neighbours_at_the_top_Å": "O 2.23, O 2.31, O 2.33, O 2.33, O 2.41, O 2.45, Y 2.99", "next_site_eV": 1.78, "neighbours_there_Å": "O 2.21, O 2.29, O 2.31, O 2.32, O 2.38, O 2.48, Y 2.94, Y 3.01", "guest_moves_Å": 1.2, "film's_largest_move_Å": 1.6}], "film's_bonds_changed_at_the_end": {"made": {"Y–O": 1}}, "lasting_change_in_the_film_eV": 0.0}}, "cell 2": {"search": "249 pulls and 7 bands met 83 sites and 18 converged saddles, in 8,134 force calls, of which the last 4,094 gained little or nothing.", "barrier_eV": {"PBEsol": 2.52, "HSE06": 2.66, "DD-PBE0": 2.67}, "r²SCAN": {"lowest_site": {"film's_bonds_changed": {"broken": {"Y–O": 12, "Si–O": 2}, "made": {"Y–O": 12, "Si–O": 2}}, "neighbours_Å": "O 2.35, O 2.47, O 2.49, O 2.52, O 2.52, O 2.70, O 2.84", "guest's_Bader_charge_e": 0.89, "cell's_moment_μB": 0, "film's_strain_energy_eV": 0.16, "atoms_within_3.6_Å_of_the_guest_xyz": "O -1.52 -1.54 0.89; O 1.30 1.56 1.42; O -1.36 1.93 -0.78; O 0.38 -1.66 -1.86; O 1.14 -1.35 1.80; O 1.34 2.05 -1.13; O -2.15 -0.92 -1.60; Si -2.77 -1.12 -0.01; Si 2.25 2.12 0.28; O 2.70 -0.95 -1.27; Si -0.13 2.82 -1.37; Si -1.12 -1.89 -2.52; O -1.89 1.74 2.37; O -3.51 0.30 0.25; Y 3.20 -1.30 0.91; Si 1.93 -1.93 -2.30"}, "highest_top": {"distance_from_the_lowest_site_Å": 10.5, "film's_bonds_changed_since_then": {"broken": {"Y–O": 8}, "made": {"Y–O": 8}}, "neighbours_Å": "O 2.06, O 2.13, O 2.17, O 2.37, O 2.64", "guest's_Bader_charge_e": 0.87, "cell's_moment_μB": 0, "film's_strain_energy_eV": 1.96, "atoms_within_3.6_Å_of_the_guest_xyz": "O -0.10 -0.84 -1.87; O -0.36 1.06 1.81; O 0.47 2.07 -0.48; O -0.36 -2.31 0.35; Si 0.17 -2.30 -1.18; Si -0.20 2.45 0.93; O 1.51 -0.84 2.00; Si 0.22 -0.16 2.70; O -2.91 0.51 0.71; O 1.79 -2.39 -1.04; O -1.07 -1.17 2.85; Y 1.72 -2.88 1.19; O -1.71 2.98 0.97"}, "hops": [{"top_eV": 2.17, "neighbours_at_the_top_Å": "O 2.08, O 2.22, O 2.25, O 2.30, O 2.42, Y 2.67, O 2.72", "next_site_eV": 0.64, "neighbours_there_Å": "O 2.21, O 2.24, O 2.35, O 2.49, O 2.54, O 2.72", "guest_moves_Å": 5.4, "film's_largest_move_Å": 0.6, "lesser_sites_passed": 1}, {"top_eV": 1.71, "neighbours_at_the_top_Å": "O 2.16, O 2.19, O 2.36, O 2.50, O 2.63", "next_site_eV": 0.34, "neighbours_there_Å": "O 2.29, O 2.32, O 2.47, O 2.49, O 2.55, O 2.62", "guest_moves_Å": 5.7, "film's_largest_move_Å": 0.5, "lesser_sites_passed": 1}, {"top_eV": 1.36, "neighbours_at_the_top_Å": "O 2.21, O 2.27, O 2.36, O 2.41", "next_site_eV": 1.07, "guest_moves_Å": 3.7, "film's_largest_move_Å": 0.2}, {"top_eV": 1.4, "neighbours_at_the_top_Å": "O 2.23, O 2.24, O 2.29, O 2.36, O 2.85", "next_site_eV": 0.54, "neighbours_there_Å": "O 2.33, O 2.34, O 2.43, O 2.48, O 2.50, O 2.51", "guest_moves_Å": 4.5, "film's_largest_move_Å": 1.5, "lesser_sites_passed": 4}, {"top_eV": 1.63, "top_is": "the highest point of a pull or a band, as no saddle converged", "neighbours_at_the_top_Å": "O 2.17, O 2.19, O 2.23, O 2.25, O 2.53, O 2.90", "next_site_eV": 1.02, "neighbours_there_Å": "O 2.24, O 2.26, O 2.28, O 2.38, O 2.57, O 2.68, O 2.70", "guest_moves_Å": 3.6, "film's_largest_move_Å": 1.1, "lesser_sites_passed": 1}, {"neighbours_at_the_top_Å": "O 2.06, O 2.13, O 2.17, O 2.37, O 2.64", "next_site_eV": 0.71, "neighbours_there_Å": "O 2.20, O 2.21, O 2.39, O 2.52, O 2.57, O 2.71", "guest_moves_Å": 4.8, "film's_largest_move_Å": 0.5}], "film's_bonds_changed_at_the_end": {"broken": {"Y–O": 7}, "made": {"Y–O": 6}}, "lasting_change_in_the_film_eV": 0.09}}}, "doubts": ["Some of these results are doubtful; see the notes after them."], "notes_on_the_results": {"doubts": ["In cell 2 a clearly lower chain goes 9.5 Å, so the barrier depends much on the distance that is asked."]}, "run_times": ["further relaxations at one charge, in r²SCAN at the searches' cutoff, in our DFT code, 2 runs (111 atoms): 563 to 1,502 s each on 8 vCPUs (AMD EPYC, AMD EPYC 9755).", "a stretch of the search for hops, in r²SCAN at the searches' cutoff, in our DFT code, 4 runs (111 atoms): 3,681 to 7,448 s each on 16 vCPUs (AMD EPYC, Intel Xeon).", "bands that could complete a lower chain, in r²SCAN at the searches' cutoff, in our DFT code, 3 runs (111 atoms): 21 to 28 s each on one H100.", "a stretch of the search for hops, in r²SCAN at the searches' cutoff, in our DFT code (111 atoms): 437 s on one H100.", "single points in r²SCAN, with the search for lower states, in our DFT code, 7 runs (110 to 111 atoms): 105 to 1,275 s each on 8 vCPUs (AMD EPYC, AMD EPYC 9755, Intel Xeon).", "single points in r²SCAN, then r²SCAN+rVV10, then PBEsol, with the search for lower states, in our DFT code, 5 runs (111 atoms): 99 to 345 s each on 8 vCPUs (AMD EPYC, Intel Xeon, Intel Xeon 6975P-C).", "single points in HSE06, then DD-PBE0, with the search for lower states, in our DFT code, 5 runs (111 atoms): 16 to 21 s each on one H100.", "relaxations of the film with the guest taken out, in r²SCAN at the searches' cutoff, in our DFT code, 2 runs (110 atoms): 145 to 585 s each on 4 vCPUs (AMD EPYC 9755, Intel Xeon).", "single point with r²SCAN, then the RPA, in our DFT code, 3 runs (111 atoms): 40 to 42 s each on one H100."]}